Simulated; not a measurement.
{"formula": "Y5Ir4Sn", "space_group": "P4/mmm", "property": "Mössbauer parameters", "of": {"nucleus": "119Sn"}, "method": {"name": "r²SCAN", "program": "dft", "known_error": "In our tests its isomer shifts missed 27 measured ones by 0.12 mm/s on average, and its splittings were typically a quarter off, and too large for tin(II)."}, "notes": ["The parameters are for atoms at rest. Velocities are for the γ ray of 23.87 keV. The splitting has the sign of eQVzz, for the excited level's tabulated quadrupole moment Q of −132 mb (Stone, IAEA, INDC(NDS)-0833, 2021).", "The hyperfine field rests on the calculated magnetic order, leaves out its orbital and dipolar parts, and isn't given as a value. At Sb in Pd₂MnSb it was 15% too large (Phys. Rev. C 13, OSTI 7362589).", "The isomer shift is against CaSnO₃ or SnO₂, from the density at the nucleus by a straight line that is fitted to the measured shifts of 27 sites. How well it ranks similar crystals hasn't been tested.", "Spin–orbit coupling is left out, which can move the gradients at and beside Ir and Sn. In our tests it moved some heavy elements' by next to nothing, and Bi's in Bi₂Se₃ by over half."], "caution": "Some of these results are doubtful; see the notes after them.", "structure": {"cell": {"a": 3.363, "c": 18.853}, "sites": [["Y", "1a", 0, 0, 0], ["Y", "2g", 0, 0, 0.1862], ["Y", "2g", 0, 0, 0.3724], ["Ir", "2h", 0.5, 0.5, 0.0934], ["Ir", "2h", 0.5, 0.5, 0.2822], ["Sn", "1d", 0.5, 0.5, 0.5]], "relaxed_in": "r²SCAN", "starting_structure": "a calculated one from the Alexandria database"}, "values": {"sites": {"Sn": {"isomer_shift_mm_per_s": 2.1, "quadrupole_splitting_mm_per_s": 1.58, "Vzz_1e21_V_per_m2": -19.1, "asymmetry": 0, "Vzz_axis": "along c", "contact_hyperfine_field_T": null}}}, "ground_state": {"method": "r²SCAN", "program": "dft", "energy_above_hull_meV_per_atom": 33, "magnetic_order": "ferromagnetic", "kind_of_order_is_decided_in_this_method": false}, "notes_on_the_results": {"notes": ["The run for the nuclei lost most of the crystal's weak moments, so its values aren't those of the magnetic state.", "At Sn the calculation gives a contact hyperfine field of zero.", "By Löwdin's projections, Sn's valence shell holds 1.45 s and 2.95 p electrons, of which the p orbital along the axis of Vzz holds 1.16 electrons, and the two across it 0.90 each on average. These counts move charge from anions to cations, so they compare only between sites with like neighbours, and to about 0.03 electron. In our tests such counts followed large changes of a gradient, but not always those of about 10%. In a few test crystals an s electron was worth about +3.6 mm/s of shift, and a p electron −0.4.", "The remaining notes are on the crystal's structure and ground state.", "The magnetic order is undecided, since the lowest states are too close to rank with confidence. DFT often gives a metal weak moments that the real one lacks, so this one's may not be real.", "Spin–orbit coupling takes the ground state's largest spin moment from 0.16 to 0.04 μB."]}, "run_times": {"this_property": ["r²SCAN single point with electric field gradients, 2 runs (10 atoms, spin-polarised): 85 s (900 k-points) and 1.7 min (1,734 k-points) on 16 vCPUs (AMD EPYC).", "r²SCAN single point (10 atoms, 484 k-points, spin-polarised): 30 s on 16 vCPUs (AMD EPYC).", "Together these used 58 vCPU-minutes."]}}